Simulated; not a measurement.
{"formula": "Ba5Bi2OSe", "space_group": "P4/mmm", "property": "dielectric response", "method": {"name": "r²SCAN perturbation theory for the field, and r²SCAN+rVV10 finite displacements for the vibrations, at 0 K", "program": "dft", "known_error": "In our tests against measurements, in r²SCAN, electronic permittivities of main-group and closed-shell compounds were typically 4% too high (65 crystals)."}, "notes": ["In our tests on crystals that have gaps under 1.5 eV and no Pb or Bi, the electronic permittivity was up to 40% off.", "The indices and the reflectance, at normal incidence, hold well below the gap and above the vibrations, and the polarisability is by Clausius and Mossotti's relation. A single permittivity is a mean over directions, and the single index and the reflectance follow from the mean electronic permittivity. The principal indices are listed lowest first, and the birefringence is their spread.", "Tensors have x along a and y in the plane of a and b, and a Born tensor is that of the atom at its site's listed position, with a row for each direction of the field. An element's sites are numbered in the structure's order.", "The listed frequencies are harmonic, at Γ and transverse, with each degenerate set given once, and a negative one is imaginary. Stability away from Γ wasn't calculated.", "The remaining notes are on the crystal's structure and ground state.", "The ground state's two gaps alone don't show whether spin–orbit coupling has inverted the bands.", "Without spin–orbit coupling, the gap in r²SCAN+rVV10 of a compound of Pb, Bi or Po can be far wider than the real one, as it is in PbTe and Bi₂Te₃.", "With spin–orbit coupling a gap in r²SCAN+rVV10 is usually too narrow, unless the bands are inverted, so it needn't be nearer the real one than the gap without."], "caution": "Some of these results are doubtful; see the notes after them.", "values": {"static_permittivity": null, "electronic_permittivity": 7.91, "ionic_permittivity": null, "refractive_index": 2.81, "principal_refractive_indices": [2.732, 2.853, 2.853], "birefringence": 0.12, "reflectance_below_the_gap": 0.226, "electronic_polarisability_Å3_per_formula_unit": 56.2, "static_permittivity_tensor": null, "electronic_permittivity_tensor": [[8.14, 0, 0], [0, 8.14, 0], [0, 0, 7.47]], "born_charges_e": [{"site": "Ba1", "mean": 2.82, "tensor": [[2.4, 0, 0], [0, 2.4, 0], [0, 0, 3.66]]}, {"site": "Ba2", "mean": 2.45, "tensor": [[2.79, 0, 0], [0, 2.63, 0], [0, 0, 1.92]]}, {"site": "Ba3", "mean": 2.5, "tensor": [[2.59, 0, 0], [0, 2.59, 0], [0, 0, 2.31]]}, {"site": "Bi", "mean": -3.41, "tensor": [[-3.52, 0, 0], [0, -3.52, 0], [0, 0, -3.19]]}, {"site": "O", "mean": -3.05, "tensor": [[-3.56, 0, 0], [0, -3.56, 0], [0, 0, -2.05]]}, {"site": "Se", "mean": -2.83, "tensor": [[-2.4, 0, 0], [0, -2.4, 0], [0, 0, -3.7]]}], "infrared_active_frequencies_cm-1": [-67, 20, 39, 59, 73, 76, 86, 103, 113, 182, 228], "permittivity_that_each_adds": null, "other_optical_frequencies_cm-1": [43, 48, 74, 79, 106], "highest_polar_longitudinal_frequency_cm-1": 261}, "structure": {"cell": {"a": 5.183, "c": 12.556}, "sites": [["Ba", "1a", 0, 0, 0], ["Ba", "2e", 0, 0.5, 0.5], ["Ba", "2h", 0.5, 0.5, 0.2504], ["Bi", "2g", 0, 0, 0.2909], ["O", "1d", 0.5, 0.5, 0.5], ["Se", "1c", 0.5, 0.5, 0]], "relaxed_in": "r²SCAN+rVV10", "starting_structure": "a calculated one from the Alexandria database"}, "ground_state": {"method": "r²SCAN+rVV10", "program": "dft", "energy_above_hull_meV_per_atom": 53, "magnetic_order": "none"}, "notes_on_the_results": {"notes": ["The least direct gap is only 0.77 eV in r²SCAN+rVV10, whose gaps are usually too narrow, and spin–orbit coupling is left out, so the electronic permittivity and the figures that follow from it may be far off.", "The static permittivity is too unsure to count as a result. A vibration at Γ is imaginary, at 67i cm⁻¹, so in r²SCAN+rVV10 the crystal would distort, unless zero-point motion or heat holds it. The ions' response holds only at a minimum. Moving the atoms along the vibration at 67i cm⁻¹ would lower the space group to P4mm. From the electrons and the real vibrations alone, the static permittivity would be 66.9 in the plane of a and b and 13.5 along c, with a mean of 49.1. That leaves out a polar vibration that came out imaginary or at zero, so a real crystal's value may be far higher for a field along that vibration's dipole.", "The lowest optical vibration's kinetic energy is 66% O and 34% Ba, and the highest one's 88% O and 11% Ba.", "By site, the lowest vibration's kinetic energy is 66% O and 21% Ba3.", "Spin–orbit coupling more than halves the gap in r²SCAN+rVV10, so these values, which leave it out, may be far off.", "The structure's symmetry forbids piezoelectricity."]}, "run_times": {"this_property": ["r²SCAN+rVV10 finite-difference Γ-point phonons with their ground state (9 atoms, 100 k-points): 70 s on 16 vCPUs (Intel Xeon).", "r²SCAN DFPT permittivity and Born charges with their ground state (9 atoms, 100 k-points, 500-point k-mesh for the density and further k-points of its own for the field's response): 77 s on 16 vCPUs (AMD EPYC).", "Together these used 39 vCPU-minutes."]}}